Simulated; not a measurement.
{"step": "N2O* → NO* + N*", "covered_by": "hfac*, 3 in the cell, or 1.9 a nm²", "abbreviations": {"hfac": "hexafluoroacetylacetonate, C5HO2F6"}, "face": "Ir(111)", "about": "Part of a network of reactions for the thermal atomic layer deposition of Ir on itself. The slab was cut from the crystal at rev-vdW-DF2's lattice (a = 3.859 Å), and is 11.1 Å thick, with its lowest 67% of atoms held. In rev-vdW-DF2's tests of this slab with Cl, CO and an adatom, a finer k-mesh than the energies' moved an energy of adsorption by up to 0.02 eV (1.0%), a wider cell (where the site was the same) by 0.05 eV (2.3%), and more held layers by 0.06 eV (2.9%), where the percentages are of those energies' mean size.", "method": "Plane-wave PAW DFT in our DFT code. rev-vdW-DF2 made the structures and vibrations, from starts that learned potentials proposed, and r²SCAN+rVV10, optB88-vdW and RPBE are single points on those structures. optB88-vdW is close kin to rev-vdW-DF2, so their agreement shows little. RPBE has no dispersion, so it binds large fragments too weakly, to the slab and to each other. A star marks what is adsorbed. Energies are electronic, with no zero-point energy unless they say so. PET-MAD ran with D3 dispersion. The slab is Ir150, with its lowest 100 atoms held, in a cell of 1.61 nm² by 30 Å, with a dipole correction. Its k-mesh is 2×2 shifted for structures and 3×3 shifted for energies, which are extrapolated from a Gaussian smearing of 0.2 eV. Each energy had a search for lower electronic states. rev-vdW-DF2's also tested for a magnet, and the other methods have spin only where it found one. In a bond or a structure the slab's atoms are marked (s) and the layer's (l), and z is from the slab's highest atom under the layer alone. Atoms count as bonded within 1.22 times the sum of their covalent radii plus 0.1 Å, and hollows of different stacking aren't told apart. Wavenumbers are with the slab held still, so by the reduced mass the stretch of a bond to one of its atoms is too low, by up to about half where that atom is much the lighter. The layer is held still too, so the stretch of a heavy atom's bond to one of its light atoms can be several times too low. The layer's copies are spectators, and whatever the equation names is added to them. Every structure has that same count, which stay whole on the slab but are arranged anew, and its energy is taken against the layer alone, as its own search arranged it, which needn't be the lowest way. What is added can squeeze the spectators into the rest of a small cell, which can cost more than on a wide face at this coverage. Only a metal atom that is added, bare or in a complex, may bond to spectators, and not if one of its ligands is their like. Any other bond to one counts as another species, and so as another step. Whether such a layer would form, or last at a process's temperature, isn't tested here. Each reactant and product is at its lowest found, in a cell of its own with the whole layer. But N2O* was sought by landing the free molecule, so a lower form may lie behind a barrier. A path may pass through such a form, and the values still count from the given one.", "the_layer_alone_in_rev-vdW-DF2": {"copies_by_their_bonds": {"C to 1 Ir (×2); O to 1 Ir (×2)": 3}}, "search": "The learned potential PET-MAD began 18 scans and 40 guesses with the bonds half made, tried tops in 64 further arrangements of the spectators, and refined the lowest. DFT tried 3 of its lowest paths, and a lower one may exist. Moves between sites, of the spectators too, are taken to be faster than the step.", "known_errors": ["Against 15 barriers of small molecules on Ru, Rh, Ir and NiAl, derived from measurements (three are those of functionals that match molecular beams, one of them RPBE), the mean absolute error was 0.41 eV (46% of the mean size) in rev-vdW-DF2, 0.50 (55%) in r²SCAN+rVV10, 0.35 (39%) in optB88-vdW and 0.16 (18%) in RPBE. On average rev-vdW-DF2 put the 7 from the gas 0.56 eV (77%) too low, the 5 splittings on the surface 0.29 eV (31%) too low and the 3 recombinations 0.28 eV (22%) too high. In rev-vdW-DF2, 29 differences between them of over 0.2 eV (0.87 on average) were 58% off, and 86% had the right sign. So rev-vdW-DF2 missed our pass mark (0.2 eV and 25%, with differences under 50% off and 85% right in sign). RPBE met it. Trends between faces are barely tested. No measured case had a halogen, a precursor or a large ligand, or was on Mo or a silicide.", "That check is of clean faces. Among spectators only two values were checked, water's binding among O on Ru and CO's barrier to burning among O on Rh (with 0.44 of a layer, against the measured 0.5), and the mean absolute error was 0.18 eV (20% of the mean size) in rev-vdW-DF2, 0.33 (37%) in r²SCAN+rVV10, 0.18 (21%) in optB88-vdW and 0.27 (30%) in RPBE. These are too few for a pass.", "A lower arrangement may exist. A fragment that is no step's reactant has seldom had such a start.", "Of 161 random states and tops on covered faces, a search twice as long from another seed found one lower by over 0.1 eV for 29 (18%), by 1.12 eV at most, and only a higher one for 25. It found one for 1 of the 2 that had none.", "In 14 random cases with no spin in the narrower cells, VASP's r²SCAN+rVV10 gave the saddles' heights over their two ends within 0.008 eV of this program's on average (1.0% of their mean size), and 0.04 eV at worst."], "outcome": "On the lowest proposed path DFT found no saddle, and its start relaxed straight to the products. The top is no stationary point: DFT relaxed it with its reacting coordinates held where PET-MAD's path was highest, and with springs on any other bond within the adsorbate that was about to part.", "top_above_the_reactants_eV": {"covered": {"rev-vdW-DF2": 0.3, "r²SCAN+rVV10": 0.48, "optB88-vdW": 0.29, "RPBE": -0.16, "range": "0.64 eV, 208% of their mean size (0.19 eV without RPBE)"}, "clean": {"rev-vdW-DF2": 0.31, "r²SCAN+rVV10": 0.38, "optB88-vdW": 0.37, "RPBE": 0.33}}, "top_above_the_free_molecule_eV": {"covered": {"rev-vdW-DF2": -0.14, "r²SCAN+rVV10": -0.25, "optB88-vdW": -0.18, "RPBE": 0.77, "range": "1.02 eV, 304% of their mean size (0.11 eV without RPBE)", "signs": "differ, but only by RPBE's"}, "clean": {"rev-vdW-DF2": -0.25, "r²SCAN+rVV10": -0.36, "optB88-vdW": -0.22, "RPBE": 0.59}}, "top_above_the_products_eV": {"covered": {"rev-vdW-DF2": 1.56, "r²SCAN+rVV10": 1.7, "optB88-vdW": 1.45, "RPBE": 1.32, "range": "0.38 eV, 25% of their mean size (0.25 eV without RPBE)"}, "clean": {"rev-vdW-DF2": 1.67, "r²SCAN+rVV10": 1.81, "optB88-vdW": 1.61, "RPBE": 1.5}}, "reaction_energy_eV": {"covered": {"rev-vdW-DF2": -1.26, "r²SCAN+rVV10": -1.22, "optB88-vdW": -1.16, "RPBE": -1.48, "range": "0.32 eV, 25% of their mean size (0.10 eV without RPBE)", "signs": "agree"}, "clean": {"rev-vdW-DF2": -1.36, "r²SCAN+rVV10": -1.42, "optB88-vdW": -1.24, "RPBE": -1.17}}, "entrance": "PET-MAD pressed the molecule through the layer onto the slab and lifted it off in several ways, and DFT relaxed only the highest point of the lowest one or two, with the height of its centre held and springs that keep its bonds from stretching far, which can raise it. A point whose layer then moved by over 0.8 Å is passed over, so the easiest way in may be lower. It lay 6.5 Å from the slab, and at -0.04 eV against the free molecule in rev-vdW-DF2. So no clear barrier over the gas was seen, but the potential may hide one further in.", "rates": {"about": "By transition-state theory, at kT/h over the highest in free energy of the top and the two sides, with no tunnelling, diffusion or count of equivalent paths. Where two fragments meet, a constant is per site, and is to be multiplied by both coverages. The adsorbate's atoms vibrate harmonically on a rigid slab, with imaginary modes and those under 50 cm⁻¹ raised to that, which understates the entropy of what is loosely bound. They leave out the layer's own vibrations and the entropy of its arrangements.", "°C": [200, 300, 400], "forward": {"rev-vdW-DF2_zero_point_change_to_the_top_eV": -0.03, "rev-vdW-DF2_prefactor_over_the_top_at_300_°C_per_s": "2.0e+13", "log10_rate_constant_per_s": {"rev-vdW-DF2": [10.3, 10.9, 11.3], "r²SCAN+rVV10": [8.4, 9.3, 9.9], "optB88-vdW": [10.4, 11.0, 11.4], "RPBE": [13.0, 13.1, 13.1], "range": [4.6, 3.8, 3.2], "range_without_RPBE": [2.0, 1.7, 1.5]}}, "backward": {"rev-vdW-DF2_zero_point_change_to_the_top_eV": -0.02, "rev-vdW-DF2_prefactor_over_the_top_at_300_°C_per_s": "2.9e+13", "log10_rate_constant_per_s": {"rev-vdW-DF2": [-3.1, -0.1, 1.9], "r²SCAN+rVV10": [-4.5, -1.3, 0.9], "optB88-vdW": [-1.8, 0.9, 2.8], "RPBE": [-2.7, 0.1, 2.2], "range": [2.7, 2.2, 1.9], "range_without_RPBE": [2.7, 2.2, 1.9]}}, "from_the_gas": {"about": "Of an ideal gas that is trapped at every collision, and then either leaves or takes this step, on 15 sites a nm². It assumes a free way to where the path begins, which may be a ready hole in the layer, so the real chance may be orders of magnitude lower.", "collisions_per_site_and_s_at_10_Pa": [12000.0, 11000.0, 10000.0], "log10_chance_per_collision_if_the_way_in_is_free": {"rev-vdW-DF2": [-1.8, -2.0, -2.1], "r²SCAN+rVV10": [-0.7, -1.1, -1.3], "optB88-vdW": [-1.3, -1.6, -1.8], "RPBE": [-13.7, -11.9, -10.5], "range": [13.0, 10.8, 9.2], "range_without_RPBE": [1.1, 0.9, 0.8]}}}, "in_rev-vdW-DF2": {"apart": {"N2O*": "N to 1 Ir; O to 1 Ir", "N*": "N to 3 Ir", "NO*": "N to 3 Ir"}, "along_the_path": {"top": {"eV_against_the_top_on_the_structures_mesh": 0.0, "parting_N1–N2_Å": 1.83, "bonded": "N to 3 Ir"}, "after": {"eV_against_the_top_on_the_structures_mesh": -1.16, "parting_N1–N2_Å": 3.08, "bonded": "N to 3 Ir; N to 2 Ir"}}, "at_the_top": {"bonds_to_the_slab_Å": {"N1–Ir(s)": [1.97, 1.98, 2.02]}, "own_bonds_Å": {"N1–N2": 1.83, "N2–O3": 1.15}, "bader_charge_e": -0.58, "bader_charges_e": {"N1": -0.7, "N2": 0.49, "O3": -0.37}, "work_function_eV": {"the_layer_alone": 6.14, "with_it": 5.94}, "wavenumbers_cm-1": "48i 45 167 220 387 428 510 608 1741", "to_the_nearest_spectators_Å": ["O3–F(l) 3.25", "O3–F(l) 3.79", "N2–F(l) 3.80"], "structure_Å": "N1 0.00 0.00 1.10; N2 0.90 -0.43 2.64; O3 0.44 -1.33 3.19; Ir(s) -1.39 -0.82 -0.04; Ir(s) 1.44 -0.83 -0.04; Ir(s) 0.02 1.61 -0.04; F(l) -2.05 -3.38 3.56; F(l) -2.79 0.52 3.90; F(l) 0.29 3.30 2.96"}}, "notes": ["Some of the clean face's values are from a cell of another width.", "Where a top lies below the reactants or the products, the barrier is only the rise to the higher of those.", "In RPBE the reactant lies above the free molecule at this structure, so barriers and rates from that state mean little there."], "notes_on_the_results": {"doubts": ["Another path has a saddle in rev-vdW-DF2, at +0.21 eV from this top."]}, "run_times": ["a search for a fragment's layers with the learned potential PET-MAD (234 atoms): 5,997 s on 16 vCPUs (AMD EPYC).", "anneals by molecular dynamics, and relaxations with a learned potential, and not DFT (192 atoms): 169 s on one shared H100.", "relaxations with a learned potential, and not DFT (192 atoms): 3 s on one shared H100.", "rev-vdW-DF2 relaxation of a slab in our DFT code, 4 runs (192 atoms): 476 to 725 s each on 16 vCPUs (AMD EPYC).", "a run of our DFT code that needed more memory, 3 runs (192 to 195 atoms): 425 to 522 s each on 16 vCPUs (AMD EPYC, Intel Xeon).", "a run of our DFT code that needed more memory (192 atoms): 1,212 s on 32 vCPUs (AMD EPYC).", "rev-vdW-DF2 single point on a slab in our DFT code, with a search for lower electronic states (192 atoms): 1,584 s on 60 vCPUs (Intel Xeon).", "a search for a fragment's poses with the learned potential PET-MAD (153 atoms): 1,184 s on 16 vCPUs (AMD EPYC).", "a search for a step's saddles with the learned potential PET-MAD, 2 runs (153 to 195 atoms): 1,284 to 4,123 s each on 16 vCPUs (AMD EPYC, Intel Xeon).", "a search for a fragment's poses among spectators with the learned potential PET-MAD (195 atoms): 1,873 s on 16 vCPUs (Intel Xeon).", "rev-vdW-DF2 search for a saddle and its ends in our DFT code, with the learned potential PET-MAD choosing the steps (195 atoms): 8,232 s on 16 vCPUs (Intel Xeon).", "rev-vdW-DF2 single point on a slab in our DFT code, with a search for lower electronic states, 2 runs (192 to 195 atoms): 745 to 1,171 s each on 32 vCPUs (AMD EPYC).", "r²SCAN+rVV10 single point on a slab in our DFT code, with a search for lower electronic states, 2 runs (192 to 195 atoms): 835 to 1,039 s each on 16 vCPUs (AMD EPYC, Intel Xeon).", "optB88-vdW single point on a slab in our DFT code, with a search for lower electronic states, 2 runs (192 to 195 atoms): 357 to 379 s each on 16 vCPUs (AMD EPYC, Intel Xeon).", "RPBE single point on a slab in our DFT code, with a search for lower electronic states, 2 runs (192 to 195 atoms): 298 to 304 s each on 16 vCPUs (AMD EPYC, Intel Xeon).", "rev-vdW-DF2 single point on a slab in our DFT code, with a search for lower electronic states (192 atoms): 203 s on 16 vCPUs (AMD EPYC).", "rev-vdW-DF2 force constants of an adsorbate by finite differences in our DFT code (195 atoms): 1,551 s on 16 vCPUs (Intel Xeon)."]}